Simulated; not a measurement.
{"formula": "Na2Ni3(PO4)2(OH)2", "space_group": "C2/m", "property": "orbital make-up of the electronic states", "method": {"name": "r²SCAN+U (U = 2.4 eV on Ni), with Löwdin's projections of the states", "program": "our DFT code", "known_error": "In our tests on eleven compounds of Cr to Ni, VASP's U, which acts on other orbitals than our DFT code's, gave the d states 1 to 9 points more of the valence edge, in one made the lowest empty state another band's, and moved the d states' centre up by up to 0.4 eV and the anion's p down by up to 0.6 in the five where those were compared, while another choice of orbitals often changes a share by 10 to 60% of itself."}, "notes": ["Our DFT code projects the states on free atoms' orbitals, made orthogonal by Löwdin's method, and our own script averages over energy, so counts and shares are approximate.", "A shell's centre is the mean energy of the middle 80% of its filled states, over all its element's atoms, and its marks are the means around their 10% and 90% points. Its count includes its share of the bonds, so a formally empty shell has one too.", "What a shell has below the lowest energy that is counted, as in the 2s bands of N, O and F, is left out, so its count can be short.", "Energies are from the valence-band top, and states are counted down to −12 eV. A shell may have gaps between its marks, so its centre is a mean and needn't be a level. Weight in a distant band can pull a mark far out, and the centre too.", "The U lowers the filled states of the shell that it acts on and raises the empty ones, so these figures depend on its size.", "The shares of the highest filled and the lowest empty state are means over any states that are degenerate with them. Those within 0.3 eV can differ, since a flatter band nearby can outweigh that state.", "The rest of the states lies in shells that aren't named, such as most elements' outer s, or in no orbital, as between the atoms. Most metals' empty p shells aren't projected on, so their neighbours' counts and shares take in part of that weight.", "The remaining notes are on the crystal's structure and ground state.", "In our tests on oxides of divalent Mn or Ni, the gap in r²SCAN with a U was mostly too narrow, by up to 1.8 eV.", "r²SCAN+U can choose the wrong magnetic order, or give one to a crystal that really has none."], "values": {"filled_shells": {"Ni 3d": {"electrons_per_atom": 8.2, "centre_eV": -2.54, "lower_mark_eV": -5.3, "upper_mark_eV": -0.8}, "H 1s": {"electrons_per_atom": 0.3, "centre_eV": -7.12, "lower_mark_eV": -8.6, "upper_mark_eV": -3.7}, "P 3p": {"electrons_per_atom": 1.1, "centre_eV": -5.63, "lower_mark_eV": -6.9, "upper_mark_eV": -2.9}, "O 2p": {"electrons_per_atom": 5.1, "centre_eV": -3.46, "lower_mark_eV": -7.1, "upper_mark_eV": -0.9}}, "shares_within_0.3_eV_of_the_valence_band_top_percent": {"O 2p": 68, "Ni 3d": 29, "the rest": 3}, "shares_within_0.3_eV_of_the_conduction_band_bottom_percent": {"Ni 3d": 86, "O 2p": 9, "P 3p": 1, "the rest": 5}, "shares_of_the_highest_filled_state_percent": {"O 2p": 69, "Ni 3d": 28, "the rest": 2}, "shares_of_the_lowest_empty_state_percent": {"Ni 3d": 86, "O 2p": 7, "P 3p": 1, "the rest": 6}}, "structure": {"cell": {"a": 14.238, "b": 5.679, "c": 4.941, "beta": 104.07}, "sites": [["Na", "4i", 0.2325, 0, 0.2863], ["Ni", "2a", 0, 0, 0], ["Ni", "4h", 0, 0.2677, 0.5], ["H", "4i", 0.1426, 0, 0.7534], ["P", "4i", 0.3742, 0, 0.9032], ["O", "4i", 0.0722, 0, 0.7113], ["O", "4i", 0.2639, 0, 0.8059], ["O", "4i", 0.4046, 0, 0.2277], ["O", "8j", 0.0881, 0.2749, 0.2173]], "relaxed_in": "r²SCAN+U (U = 2.4 eV on Ni)", "starting_structure": "a calculated one from the Materials Project"}, "ground_state": {"method": "r²SCAN+U", "program": "our DFT code", "energy_above_hull_meV_per_atom": 0, "magnetic_order": "antiferromagnetic"}, "run_times": {"this_property": ["Our DFT code, r²SCAN+U single point with density of states (38 atoms, 72 k-points, 576-point k-mesh for the density of states, spin-polarised): 4.9 min on 16 vCPUs (AMD EPYC)."]}}